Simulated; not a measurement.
{"formula": "Ba2Pd4GaSb3", "space_group": "P-4m2", "property": "Mössbauer parameters", "of": {"nucleus": "121Sb"}, "method": {"name": "r²SCAN", "program": "dft", "known_error": "In our tests its isomer shifts missed 16 measured ones by 0.5 mm/s on average, and its quadrupole couplings missed 83 measured ones of various elements, three of them Sb's, by 10% in the median."}, "notes": ["The parameters are for atoms at rest. Velocities are for the γ ray of 37.13 keV. The coupling is eQVzz, for the ground level's tabulated quadrupole moment Q of −543 mb (Stone, IAEA, INDC(NDS)-0833, 2021). A site's number counts its element's sites in the structure's order.", "The isomer shift is against InSb, from the density at the nucleus by a straight line that is fitted to the measured shifts of 16 sites. In our tests that line put InSb itself at +0.47 mm/s, and not at zero. How well it ranks similar crystals hasn't been tested.", "Spin–orbit coupling is left out, which can move the gradients at and beside Sb. In our tests it moved some heavy elements' by next to nothing, and Bi's in Bi₂Se₃ by over half."], "structure": {"cell": {"a": 4.704, "c": 10.718}, "sites": [["Ba", "2g", 0, 0.5, 0.2499], ["Pd", "1a", 0, 0, 0], ["Pd", "1b", 0.5, 0.5, 0], ["Pd", "2g", 0, 0.5, 0.6183], ["Ga", "1c", 0.5, 0.5, 0.5], ["Sb", "1d", 0, 0, 0.5], ["Sb", "2g", 0, 0.5, 0.8745]], "relaxed_in": "r²SCAN", "starting_structure": "a calculated one from the Alexandria database"}, "values": {"sites": {"Sb1": {"isomer_shift_mm_per_s": 0.67, "quadrupole_coupling_mm_per_s": 7.32, "Vzz_1e21_V_per_m2": -16.7, "asymmetry": 0, "Vzz_axis": "along c"}, "Sb2": {"isomer_shift_mm_per_s": 0.95, "quadrupole_coupling_mm_per_s": -2.73, "Vzz_1e21_V_per_m2": 6.23, "asymmetry": 0.58, "Vzz_axis": "along c (towards a neighbouring Pd)"}}, "mean_isomer_shift_mm_per_s": 0.85}, "ground_state": {"method": "r²SCAN", "program": "dft", "energy_above_hull_meV_per_atom": 36, "magnetic_order": "none"}, "notes_on_the_results": {"notes": ["By Löwdin's projections, Sb1's valence shell holds 1.51 s and 3.37 p electrons, of which the p orbital along the axis of Vzz holds 1.24 electrons, and the two across it 1.07 each on average; Sb2's valence shell holds 1.54 s and 3.50 p electrons, of which the p orbital along the axis of Vzz holds 1.13 electrons, and the two across it 1.19 each on average. These counts move charge from anions to cations, so they compare only between sites with like neighbours, and to about 0.03 electron. In our tests an imbalance of under 0.2 electron followed the gradient poorly. In a few test crystals an s electron was worth about −19 mm/s of shift, and a p electron +1."]}, "run_times": {"this_property": ["r²SCAN single point with electric field gradients (10 atoms, 1,620 k-points): 29 s on 16 vCPUs (AMD EPYC).", "r²SCAN single point with electric field gradients (10 atoms, 768 k-points): 76 s on 4 vCPUs (AMD EPYC).", "r²SCAN single point (10 atoms, 384 k-points): 55 s on 4 vCPUs (AMD EPYC).", "Together these used 16 vCPU-minutes."]}}